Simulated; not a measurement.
{"formula": "Mg4Al", "space_group": "Immm", "property": "relaxed structure and formation energy", "method": {"name": "r²SCAN", "program": "dft", "known_error": "On alloys and other crystals with few anions or none in our tests, it missed measured formation enthalpies by 0.05 eV per atom and volumes by 1.5% on average. Its competing phases and elements may have used any of our builds. Put on one zero, their energies agreed within 0.13 meV per atom in nine of ten, but about one magnetic run in fifty ended in another state."}, "notes": ["A learned potential took the relaxation's first steps, and DFT finished it. No distortion of lower symmetry was looked for, except any that an order of spins or orbitals brings, so the crystal may be unstable against one.", "The hull is built from a list of measured and predicted phases of these elements, in the same method. Most of those were relaxed by a learned potential and then loosely by DFT, which in a few left the potential's cell as it was.", "The states at the Fermi level are averaged over about 0.1 eV.", "A label such as Mg1 counts that element's sites, in the structure's order.", "The formation energy is relative to hcp Mg and fcc Al.", "Our list of phases has no other structure of this formula, so none was compared."], "values": {"formation_energy_eV_per_atom": 0.026, "energy_above_hull_meV_per_atom": 35, "cohesive_energy_eV_per_atom": 2.06, "band_gap_eV": 0.0, "states_at_fermi_level_per_eV_per_atom": 0.37, "unenhanced_sommerfeld_coefficient_mJ_per_K2_per_mol_of_atoms": 0.87, "density_g_per_cm3": 1.95, "volume_Å3_per_atom": 21.12, "magnetic_order": "none", "dimensions_of_bonding": 3, "is_polar": false, "nearest_neighbours_Å": {"Mg–Mg": 2.96, "Mg–Al": 3.05}, "neighbours": {"Mg1": "1 Al at 3.08 Å and 11 Mg (4 at 3.12, 6 at 3.13 and 1 at 3.23 Å) [cuboctahedron]", "Mg2": "8 Mg at 2.96 to 3.23 Å and 4 Al at 3.05 Å [cuboctahedron]", "Al": "10 Mg (8 at 3.05 and 2 at 3.08 Å) and 2 Al at 3.13 Å [cuboctahedron]"}, "lowest_mixture_of_other_formulas": [{"formula": "Mg3Al2", "space_group": "P4_132", "share_of_atoms": 0.5, "formation_energy_eV_per_atom": -0.018, "structure_is_from": "OQMD"}, {"formula": "Mg", "share_of_atoms": 0.5}], "energy_above_that_mixture_meV_per_atom": 35}, "structure": {"cell": {"a": 3.13, "b": 4.33, "c": 15.582}, "sites": [["Mg", "4i", 0, 0, 0.1979], ["Mg", "4i", 0, 0, 0.4052], ["Al", "2a", 0, 0, 0]], "relaxed_in": "r²SCAN", "before_relaxation": {"source": "a calculated one from the Alexandria database", "space_group": "Immm", "cell": {"a": 3.183, "b": 4.322, "c": 15.625}, "sites": [["Mg", "4i", 0, 0, 0.1975], ["Mg", "4i", 0, 0, 0.4055], ["Al", "2a", 0, 0, 0]]}}, "notes_on_the_results": {"notes": ["The relaxed crystal is itself among the listed phases, one from Alexandria.", "No moments survive from a start with parallel spins."]}, "run_times": {"relaxation_and_ground_state": ["The learned potential PET-MAD, first guess at the structure, which DFT may not use (5 atoms): 13 s on 4 vCPUs (Intel Xeon).", "r²SCAN single point, 4 runs (5 atoms): from 3 s (80 k-points, spin-polarised) to 10 s (336 k-points, spin-polarised, light settings) on 4 vCPUs, summing to 27 s.", "r²SCAN relaxation (5 atoms, 400 k-points, 5 steps): 6 s on 16 vCPUs (Intel Xeon).", "r²SCAN relaxation (5 atoms, 960 k-points, 6 steps): 13 s on 4 vCPUs (AMD EPYC).", "r²SCAN single point with band energies (5 atoms, 405 k-points, bands at 340 k-points): 8 s on 16 vCPUs (Intel Xeon).", "Together these used 7.3 vCPU-minutes."]}}